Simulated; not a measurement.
{"material": "Hf0.5Zr0.5O2 with Fe on 6.25% of the cation sites and compensating vacancies on 1.56% of the O sites, stress-free", "series": ["Hf0.5Zr0.5O2 with 2 X on cation sites and 1 anion vacancy, in a cell of 32 formula units, stress-free: the element X changes", "Fluorite oxides with 2 Fe on cation sites and 1 anion vacancy, in a cell of 32 formula units, stress-free: the host changes", "Hf0.5Zr0.5O2 with 2n Fe on cation sites and n anion vacancies, in a cell of 32 formula units, stress-free: the number n changes"], "method": "Plane-wave PAW DFT in our DFT code, with static nuclei, in a neutral periodic cell of 32 formula units, Hf15Zr15Fe2O63. Structures were searched with the learned potential PET-MAD, which also proposed the steps, and relaxed on r²SCAN+rVV10's forces at the k-point (¼, ¼, ¼). Values in r²SCAN, PBEsol and LDA are each relaxed again in that functional, on its own lattice, and HSE06's are single points on the r²SCAN+rVV10 structures. Energies, gaps and charges are taken on four k-points that include Γ, after a search for lower electronic states, which also tries spin in the main method, and in the others if the gap is narrow. A gap is between the last filled and the first empty level there, a defect's included. The smooth cutoff is centred at 570 eV, or 510 eV in HSE06. The cell's edges are free and its angles held. The polar phase's long axis is a, its polar and spacer layers alternate along b, and its polar axis is c. Space groups are those of the pure oxides. The starting state was tested for a plateau by relaxing its atoms further, towards 0.001 eV/Å, and then its cell if they moved, and any fall of over 0.5 meV per formula unit was kept. The reversed states and any minimum on a route weren't tested so. The cations are in one fixed quasi-random arrangement. The moments of Fe start high and parallel, and there is no Hubbard U. The search for lower states seldom changes that order, though opposed moments can lie lower, and by unlike amounts in different structures. VASP 6.6.1 repeated the r²SCAN+rVV10 points at (¼, ¼, ¼) and 600 eV. Coordinations are Hoppe's effective ones, with their weighted bond lengths. The dopants' and vacancies' sites aren't searched again in the reversed state, so it can differ in energy. Uniform reversal is a climbing elastic band on which the rows of anions along c are held in step, as is the ions' net shift along a and b. The atoms are otherwise free. A barrier is its top over the starting state. That top wasn't tested for a second unstable direction, so a lower way may lie beside it. The polarisation is half the charge that a reversal moves along c, by Berry phases. Those phases, and the images' and the reversed state's energies, are at (¼, ¼, ¼). The steepest slope is the field along c at which the band's own path would run downhill throughout. Nothing is relaxed in a field, so it only estimates the intrinsic coercive field. Real films switch by nuclei and moving walls, at lower fields. The free path holds no atoms, and its barrier depends on the cell's size. It was searched with PET-MAD, on which its way between the saddles rests. The other methods have only the saddle that is highest in the main one.", "known_errors": ["The checks against measurements give mean differences, for r²SCAN+rVV10 unless another method is named. Our marks were set beforehand. A value's is in brackets, and changes between compositions or stresses have to be within 50% of their size, with 80% going the right way.", "The polarisation by the tetragonal route, against spontaneous ones inferred from Y-doped HfO2 films: 12% off on 3 values (mark 20%). This met our marks.", "That polarisation, against √3 times the remanent one of (111) HfO2 films with Ce, Y or Zr: 2.1 times as large on 5 values (mark 20%); the changes are 46% off; 2 of 2 go the right way. This missed our marks. A remanent value counts only the part of a film that is polar and switches.", "The steepest slope of a uniform reversal's energy against its polarisation, on the route where it's least, against the coercive fields along c of (111) HfO2 films with Ce, Y or Zr: 7.7 times as large on 5 values (mark 50%). This missed our marks. Films switch by nuclei and moving walls.", "Barriers have no measured values. Other dopants weren't checked, nor the effects of vacancies or strain.", "VASP's r²SCAN+rVV10 differs by 4% on 22 barriers (of 74 meV per formula unit on average).", "In undoped crystals, on 24 barriers (of 106 meV per formula unit on average), the differences from the RPA are 5% for r²SCAN+rVV10, 7% for r²SCAN, 5% for PBEsol, 9% for LDA and 12% for HSE06.", "The free path is searched twice, the second time harder, and the lower sound one is kept. ", "Our DFT code warns that the Berry phases' mesh is coarse, but 2×2×4 k-points changed 15 polarisations by 0.3% at most.", "Another quasi-random arrangement of the dopants changed 48 uniform barriers by 11% on average, and 37 meV per formula unit at most."], "starting_state": {"r²SCAN+rVV10": {"a_b_c_A": [5.241, 5.031, 5.067], "volume_per_cation_site_A3": 33.4, "by_element": {"Fe": {"coordination": 5.3, "bond_A": 2.036, "bader_charge_e": 1.86}, "Hf": {"coordination": 6.7, "bond_A": 2.126, "bader_charge_e": 2.73}, "Zr": {"coordination": 6.7, "bond_A": 2.141, "bader_charge_e": 2.69}, "O": {"coordination": 3.4, "bond_A": 2.127, "bader_charge_e": -1.35}}, "mean_anion_shifts_from_fluorite_A": {"tetragonal_along_a": 0.348, "polar_along_c": 0.263, "antipolar_along_c": 0.271}, "moment_muB": 10.0}, "gap_eV": {"r²SCAN+rVV10": 1.91, "HSE06": 3.72}}, "uniform_reversal": {"by the tetragonal structure": {"motion": "The threefold oxygens go back through their fluorite sites, and the same layers end polar.", "barrier_meV_per_formula_unit": {"r²SCAN+rVV10": 45.5, "r²SCAN": 45.2, "PBEsol": 42.6, "LDA": 40.1, "HSE06": 43.9, "r²SCAN+rVV10 in VASP": 47.2}, "polarisation_uC_per_cm2": {"r²SCAN+rVV10": 49.5, "r²SCAN": 47.2, "PBEsol": 50.0, "LDA": 52.6}, "steepest_slope_as_a_field_there_and_back_MV_per_cm": {"r²SCAN+rVV10": [11.8, 10.9], "r²SCAN": [11.9, 10.7], "PBEsol": [11.5, 10.6], "LDA": [11.2, 10.5]}, "reversed_state's_energy_meV_per_formula_unit": {"r²SCAN+rVV10": 7.2, "r²SCAN": 8.5, "PBEsol": 6.6, "LDA": 5.7}, "r²SCAN+rVV10": {"tetragonal_minimum": "a distorted one, in which only 65% of the Hf and Zr that could have eight bonds keep them", "anions'_mean_travel_against_the_cations_A": 0.536, "effective_charge_of_an_anion_over_that_travel_e": -1.96, "images": {"charge_switched_uC_per_cm2": [0.0, 5.9, 12.4, 19.4, 27.1, 38.8, 47.4, 53.2, 62.5, 72.3, 83.3, 92.1, 99.0], "energy_meV_per_formula_unit": [0.0, 7.1, 22.7, 35.8, 40.6, 33.3, 26.8, 31.1, 40.1, 45.5, 35.4, 16.1, 7.2], "largest_force_left_eV_per_A": 0.08}}, "top": {"r²SCAN+rVV10": {"a_b_c_A": [5.207, 5.059, 5.072], "volume_per_cation_site_A3": 33.4, "by_element": {"Fe": {"coordination": 4.8, "bond_A": 1.993, "bader_charge_e": 1.86}, "Hf": {"coordination": 6.3, "bond_A": 2.123, "bader_charge_e": 2.73}, "Zr": {"coordination": 6.4, "bond_A": 2.137, "bader_charge_e": 2.69}, "O": {"coordination": 3.2, "bond_A": 2.122, "bader_charge_e": -1.35}}, "mean_anion_shifts_from_fluorite_A": {"tetragonal_along_a": 0.298, "polar_along_c": -0.124, "antipolar_along_c": -0.09}, "moment_muB": 10.0}, "gap_eV": {"r²SCAN+rVV10": 2.02, "HSE06": 3.86}}}, "with the layers changing roles": {"motion": "The spacer layers turn polar as the polar ones turn into spacers. Halfway is the Pbcn structure, or the tetragonal one where the antipolar shift vanishes.", "barrier_meV_per_formula_unit": {"r²SCAN+rVV10": 89.7, "r²SCAN": 63.0, "PBEsol": 88.1, "HSE06": 48.8, "r²SCAN+rVV10 in VASP": 94.2}, "HSE06_along_the_band": {"about": "The r²SCAN+rVV10 top is image 8, where the start is 0. HSE06 was run on each inner image whose r²SCAN+rVV10 energy over the start is positive and exceeds 80% of HSE06's at that top, and its highest counts as its top. Its own path wasn't relaxed.", "energy_by_image_meV_per_formula_unit": {"2": 24.8, "3": 41.0, "4": 44.0, "5": 38.5, "6": 28.8, "7": 33.2, "8": 43.7, "9": 48.8, "10": 34.2}}, "another_way": "In r²SCAN+rVV10 this band keeps an antipolar shift halfway, as the Pbcn structure does. A second band to the same state, begun by the tetragonal structure, has a barrier of 49.6 meV per formula unit. So this route's other values aren't for the lowest way to that state.", "polarisation_uC_per_cm2": {"r²SCAN+rVV10": 49.2, "r²SCAN": 46.3, "PBEsol": 49.4, "LDA": 52.1}, "steepest_slope_as_a_field_there_and_back_MV_per_cm": {"r²SCAN+rVV10": [15.1, 13.2], "r²SCAN": [12.3, 10.1], "PBEsol": [14.7, 12.8]}, "reversed_state's_energy_meV_per_formula_unit": {"r²SCAN+rVV10": 13.3, "r²SCAN": 13.3, "PBEsol": 13.2, "LDA": 13.8}, "no_field": "In LDA the band takes another way, or is too irregular for one.", "antipolar_shift_near_halfway_A": {"r²SCAN+rVV10": 0.34, "r²SCAN": 0.38, "PBEsol": 0.33, "LDA": 0.0}, "r²SCAN+rVV10": {"anions'_mean_travel_against_the_cations_A": 0.533, "effective_charge_of_an_anion_over_that_travel_e": -1.95, "images": {"charge_switched_uC_per_cm2": [0.0, 9.4, 20.0, 29.6, 37.3, 42.7, 45.9, 50.7, 54.4, 65.0, 76.9, 88.8, 98.3], "energy_meV_per_formula_unit": [0.0, 11.8, 42.4, 70.3, 84.5, 88.0, 87.8, 88.3, 89.8, 80.6, 52.2, 23.3, 13.3], "largest_force_left_eV_per_A": 0.05}}, "top": {"r²SCAN+rVV10": {"a_b_c_A": [5.524, 5.008, 5.14], "volume_per_cation_site_A3": 35.55, "by_element": {"Fe": {"coordination": 5.2, "bond_A": 1.997, "bader_charge_e": 1.87}, "Hf": {"coordination": 5.7, "bond_A": 2.078, "bader_charge_e": 2.73}, "Zr": {"coordination": 5.7, "bond_A": 2.094, "bader_charge_e": 2.7}, "O": {"coordination": 2.9, "bond_A": 2.081, "bader_charge_e": -1.35}}, "mean_anion_shifts_from_fluorite_A": {"tetragonal_along_a": 0.483, "polar_along_c": -0.034, "antipolar_along_c": 0.307}, "moment_muB": 10.0}, "gap_eV": {"r²SCAN+rVV10": 2.02, "HSE06": 4.0}}}, "across the cation planes": {"motion": "The threefold oxygens go on through a plane of cations, by the Pbcm structure. That moves charge the opposite way to the other two routes.", "barrier_meV_per_formula_unit": {"r²SCAN+rVV10": 134.7, "r²SCAN": 146.4, "PBEsol": 135.3, "LDA": 131.4, "HSE06": 163.5, "r²SCAN+rVV10 in VASP": 136.8}, "polarisation_uC_per_cm2": {"r²SCAN+rVV10": 68.2, "r²SCAN": 70.2, "PBEsol": 68.0, "LDA": 67.3}, "steepest_slope_as_a_field_there_and_back_MV_per_cm": {"r²SCAN+rVV10": [14.2, 14.2], "r²SCAN": [15.0, 14.9], "PBEsol": [14.5, 14.5], "LDA": [14.5, 14.6]}, "reversed_state's_energy_meV_per_formula_unit": {"r²SCAN+rVV10": 4.3, "r²SCAN": 4.7, "PBEsol": 4.2, "LDA": 3.9}, "r²SCAN+rVV10": {"anions'_mean_travel_against_the_cations_A": 0.714, "effective_charge_of_an_anion_over_that_travel_e": -2.02, "images": {"charge_switched_uC_per_cm2": [0.0, 8.6, 19.7, 33.8, 50.8, 69.9, 87.3, 103.2, 116.9, 128.1, 136.5], "energy_meV_per_formula_unit": [0.0, 7.9, 34.2, 75.3, 116.0, 134.7, 118.2, 79.8, 39.7, 12.8, 4.3], "largest_force_left_eV_per_A": 0.08}}, "top": {"r²SCAN+rVV10": {"a_b_c_A": [5.254, 4.985, 4.992], "volume_per_cation_site_A3": 32.69, "by_element": {"Fe": {"coordination": 5.1, "bond_A": 2.003, "bader_charge_e": 1.84}, "Hf": {"coordination": 6.2, "bond_A": 2.111, "bader_charge_e": 2.71}, "Zr": {"coordination": 6.2, "bond_A": 2.128, "bader_charge_e": 2.67}, "O": {"coordination": 3.1, "bond_A": 2.1, "bader_charge_e": -1.34}}, "mean_anion_shifts_from_fluorite_A": {"tetragonal_along_a": 0.347, "polar_along_c": 0.62, "antipolar_along_c": 0.619}, "moment_muB": 10.0}, "gap_eV": {"r²SCAN+rVV10": 1.78, "HSE06": 3.7}}}}, "easiest_uniform_route": {"r²SCAN+rVV10": "by the tetragonal structure", "PBEsol": "by the tetragonal structure", "HSE06": "by the tetragonal structure", "r²SCAN+rVV10 in VASP": "by the tetragonal structure", "note": "r²SCAN+rVV10 counts the second band with the layers changing roles. The other methods have only the first bands."}, "lowest_free_path_found": {"search": "PET-MAD relaxed 14 paths, towards 3 reversed states. The one that was kept, by its r²SCAN+rVV10 top, began as the route by the tetragonal structure, taken as a moving front. It has 4 high summits in PET-MAD, of which r²SCAN+rVV10 refined 1. No path began from the second, lower band with the layers changing roles, which might have led to a lower one.", "barrier_meV_per_formula_unit": {"r²SCAN+rVV10": 38.9, "r²SCAN": 38.4, "PBEsol": 35.5, "LDA": 33.0, "HSE06": 36.0, "r²SCAN+rVV10 in VASP": 39.9}, "r²SCAN+rVV10": {"barrier_eV_per_cell": 1.24, "barrier_over_the_lowest_uniform_one": 0.85, "rows_of_oxygen_at_the_top": {"under a fifth of the way": 0, "on their way": 6, "over four fifths of the way": 2}}, "top": {"r²SCAN+rVV10": {"a_b_c_A": [5.209, 5.059, 5.074], "volume_per_cation_site_A3": 33.43, "by_element": {"Fe": {"coordination": 4.7, "bond_A": 1.985, "bader_charge_e": 1.85}, "Hf": {"coordination": 6.6, "bond_A": 2.13, "bader_charge_e": 2.73}, "Zr": {"coordination": 6.4, "bond_A": 2.133, "bader_charge_e": 2.69}, "O": {"coordination": 3.2, "bond_A": 2.123, "bader_charge_e": -1.35}}, "mean_anion_shifts_from_fluorite_A": {"tetragonal_along_a": 0.305, "polar_along_c": -0.14, "antipolar_along_c": -0.11}, "moment_muB": 10.0}, "gap_eV": {"r²SCAN+rVV10": 2.17, "HSE06": 4.0}}}, "changes": {"from": "Hf0.5Zr0.5O2, stress-free", "the barrier to uniform reversal by the tetragonal structure, in meV per formula unit": {"r²SCAN+rVV10": -16.7, "r²SCAN": -15.9, "PBEsol": -16.6, "LDA": -16.8, "HSE06": -15.5, "methods_agree_on_the_sign": "yes"}, "the barrier to uniform reversal with the layers changing roles, in meV per formula unit": {"r²SCAN+rVV10": -8.6, "r²SCAN": -7.1, "PBEsol": -9.2, "HSE06": -5.5, "methods_agree_on_the_sign": "yes among these, but there is no value in LDA"}, "the barrier to uniform reversal across the cation planes, in meV per formula unit": {"r²SCAN+rVV10": -13.5, "r²SCAN": -15.4, "PBEsol": -17.1, "LDA": -16.9, "HSE06": -18.0, "methods_agree_on_the_sign": "yes"}, "the barrier on the lowest free path found, in meV per formula unit": {"methods_agree_on_the_sign": "yes", "note": "The two paths lead to different reversed states, by different routes, which the methods can rank differently."}, "the polarisation that reverses by the tetragonal structure, in μC/cm²": {"r²SCAN+rVV10": -4.3, "r²SCAN": -4.8, "PBEsol": -4.5, "LDA": -4.1, "methods_agree_on_the_sign": "yes"}, "the polarisation that reverses across the cation planes, in μC/cm²": {"r²SCAN+rVV10": 0.9, "r²SCAN": 1.7, "PBEsol": 1.0, "LDA": 0.6, "methods_agree_on_the_sign": "yes"}}, "r²SCAN+rVV10_structure_at_the_top_by_the_tetragonal_structure": {"cell_A": [[10.414, 0.0, 0.0], [0.0, 10.119, 0.0], [0.0, 0.0, 10.144]], "fractional_positions": {"Fe": "0.9998 0.0007 0.0350; 0.2450 0.5229 0.2980", "Hf": "0.9998 0.0058 0.5254; 0.0064 0.2499 0.7706; 0.9863 0.5077 0.5290; 0.0023 0.7518 0.2731; 0.2425 0.2547 0.5163; 0.2369 0.7405 0.5281; 0.5066 0.2454 0.2831; 0.4933 0.2490 0.7728; 0.5128 0.5107 0.0161; 0.4974 0.4996 0.5255; 0.5073 0.7396 0.2729; 0.7615 0.0132 0.7763; 0.7393 0.2441 0.0260; 0.7467 0.2441 0.5281; 0.7431 0.7585 0.0264", "Zr": "0.0069 0.2496 0.2653; 0.9910 0.5055 0.0308; 0.0060 0.7556 0.7876; 0.2557 0.0021 0.2741; 0.2537 0.9929 0.7642; 0.2300 0.2297 0.0083; 0.2609 0.5073 0.7802; 0.2430 0.7374 0.0329; 0.4911 0.0072 0.0201; 0.4936 0.0015 0.5183; 0.5092 0.7519 0.7676; 0.7586 0.0039 0.2744; 0.7549 0.5010 0.2792; 0.7599 0.5090 0.7776; 0.7492 0.7555 0.5271", "O": "0.1411 0.1117 0.1498; 0.1047 0.1233 0.3989; 0.1475 0.1206 0.6471; 0.0959 0.1120 0.9023; 0.0961 0.3542 0.1068; 0.1689 0.3628 0.3549; 0.0842 0.3548 0.6059; 0.1646 0.3484 0.8534; 0.1453 0.6122 0.1618; 0.1001 0.6231 0.4068; 0.1437 0.6134 0.6540; 0.1106 0.6126 0.9071; 0.0865 0.8543 0.1217; 0.1602 0.8630 0.3789; 0.0932 0.8652 0.6323; 0.1734 0.8461 0.8707; 0.3901 0.1592 0.1351; 0.3554 0.1335 0.3905; 0.3971 0.1352 0.6371; 0.3483 0.1271 0.8833; 0.4073 0.3858 0.3837; 0.3425 0.3837 0.6387; 0.4013 0.3782 0.9107; 0.3947 0.6142 0.1493; 0.3538 0.6391 0.4002; 0.3953 0.6301 0.6477; 0.3655 0.6333 0.8997; 0.3346 0.8967 0.1161; 0.4166 0.8935 0.3624; 0.3422 0.8851 0.6166; 0.4193 0.8962 0.8653; 0.6402 0.1165 0.1472; 0.6093 0.1168 0.3976; 0.6450 0.1209 0.6484; 0.5984 0.1335 0.8980; 0.5778 0.3718 0.1468; 0.6568 0.3640 0.3951; 0.5910 0.3708 0.6487; 0.6584 0.3874 0.9052; 0.6497 0.6214 0.1450; 0.6014 0.6127 0.3943; 0.6481 0.6214 0.6443; 0.6122 0.6328 0.8945; 0.5822 0.8597 0.1229; 0.6610 0.8578 0.3740; 0.5935 0.8658 0.6244; 0.6649 0.8779 0.8828; 0.8922 0.1256 0.1331; 0.8555 0.1386 0.3886; 0.8976 0.1352 0.6369; 0.8433 0.1643 0.8761; 0.8399 0.3793 0.1327; 0.9145 0.3921 0.3757; 0.8372 0.3908 0.6286; 0.9202 0.4055 0.8689; 0.8953 0.6239 0.1602; 0.8507 0.6301 0.4060; 0.8971 0.6366 0.6572; 0.8589 0.6448 0.9068; 0.8435 0.8728 0.1492; 0.9092 0.8856 0.3927; 0.8453 0.8902 0.6411; 0.9164 0.9059 0.8904"}}, "notes_on_the_results": {"doubts": ["In LDA the band with the layers changing roles settled on another way than in r²SCAN+rVV10, so its top (44.4 meV per formula unit) isn't counted as this route's barrier."]}, "run_times": ["tighter r²SCAN+rVV10 relaxations of the phases in our DFT code, 14 runs (95 atoms): 69 to 489 s each on 8 vCPUs (AMD EPYC, Intel Xeon).", "one route's r²SCAN+rVV10 relaxations and elastic bands in our DFT code, with starts and steps from PET-MAD, 5 runs (95 atoms): 1,533 to 3,620 s each on 8 vCPUs (AMD EPYC, AMD EPYC 9755, Intel Xeon).", "a search for paths with PET-MAD, and its r²SCAN+rVV10 saddles in our DFT code, 2 runs (95 atoms): 1,353 to 2,608 s each on 16 vCPUs (AMD EPYC, Intel Xeon).", "r²SCAN+rVV10 single points in our DFT code, with a search for lower electronic states and Bader charges (95 atoms): 12,943 s on 8 vCPUs (Intel Xeon).", "the phases, bands and saddle relaxed again in r²SCAN, in our DFT code, with steps from PET-MAD (95 atoms): 7,396 s on 8 vCPUs (Intel Xeon).", "tighter r²SCAN relaxations of the phases in our DFT code (95 atoms): 549 s on 8 vCPUs (Intel Xeon).", "r²SCAN single points in our DFT code, with a search for lower electronic states (95 atoms): 3,360 s on 8 vCPUs (Intel Xeon).", "the phases, bands and saddle relaxed again in PBEsol, in our DFT code, with steps from PET-MAD (95 atoms): 3,377 s on 8 vCPUs (Intel Xeon).", "tighter PBEsol relaxations of the phases in our DFT code (95 atoms): 837 s on 8 vCPUs (Intel Xeon).", "PBEsol single points in our DFT code, with a search for lower electronic states (95 atoms): 1,681 s on 8 vCPUs (Intel Xeon).", "the phases, bands and saddle relaxed again in LDA, in our DFT code, with steps from PET-MAD (95 atoms): 12,838 s on 8 vCPUs (Intel Xeon).", "tighter LDA relaxations of the phases in our DFT code (95 atoms): 425 s on 8 vCPUs (Intel Xeon).", "LDA single points in our DFT code, with a search for lower electronic states (95 atoms): 1,656 s on 8 vCPUs (Intel Xeon).", "HSE06 single points in our DFT code, with a search for lower electronic states (95 atoms): 12,733 s on 16 vCPUs (Intel Xeon).", "r²SCAN+rVV10 single points in our DFT code, with a search for lower electronic states and Berry phases (95 atoms): 5,181 s on 16 vCPUs (Intel Xeon).", "r²SCAN single points in our DFT code, with a search for lower electronic states and Berry phases (95 atoms): 8,170 s on 8 vCPUs (AMD EPYC).", "PBEsol single points in our DFT code, with a search for lower electronic states and Berry phases (95 atoms): 3,468 s on 8 vCPUs (Intel Xeon).", "LDA single points in our DFT code, with a search for lower electronic states and Berry phases (95 atoms): 4,825 s on 8 vCPUs (Intel Xeon).", "r²SCAN+rVV10 single points in our DFT code, with a search for lower electronic states, 2 runs (95 atoms): 644 to 933 s each on 16 vCPUs (Intel Xeon).", "r²SCAN+rVV10 single points in our DFT code, with a search for lower electronic states (95 atoms): 920 s on 8 vCPUs (AMD EPYC).", "HSE06 single points in our DFT code, with a search for lower electronic states (95 atoms): 250 s on one H100."]}